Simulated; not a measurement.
{"formula": "CoPO4", "space_group": "Cmcm", "property": "orbital make-up of the electronic states", "method": {"name": "r²SCAN+U (U = 2.3 eV on Co), with Löwdin's projections of the states", "program": "our DFT code", "known_error": "In our tests on eleven compounds of Cr to Ni, VASP's U, which acts on other orbitals than our DFT code's, gave the d states 1 to 9 points more of the valence edge, in one made the lowest empty state another band's, and moved the d states' centre up by up to 0.4 eV and the anion's p down by up to 0.6 in the five where those were compared, while another choice of orbitals often changes a share by 10 to 60% of itself."}, "notes": ["Our DFT code projects the states on free atoms' orbitals, made orthogonal by Löwdin's method, and our own script averages over energy, so counts and shares are approximate.", "A shell's centre is the mean energy of the middle 80% of its filled states, over all its element's atoms, and its marks are the means around their 10% and 90% points. Its count includes its share of the bonds, so a formally empty shell has one too.", "What a shell has below the lowest energy that is counted, as in the 2s bands of N, O and F, is left out, so its count can be short.", "Energies are from the valence-band top, and states are counted down to −12 eV. A shell may have gaps between its marks, so its centre is a mean and needn't be a level. Weight in a distant band can pull a mark far out, and the centre too.", "The U lowers the filled states of the shell that it acts on and raises the empty ones, so these figures depend on its size.", "The shares of the highest filled and the lowest empty state are means over any states that are degenerate with them. Those within 0.3 eV can differ, since a flatter band nearby can outweigh that state.", "The rest of the states lies in shells that aren't named, such as most elements' outer s, or in no orbital, as between the atoms. Most metals' empty p shells aren't projected on, so their neighbours' counts and shares take in part of that weight.", "The remaining notes are on the crystal's structure and ground state.", "In our tests on oxides, the gap in r²SCAN with a U missed measured ones by 0.5 eV on average, and was about as often too wide as too narrow.", "r²SCAN+U can choose the wrong magnetic order, or give one to a crystal that really has none."], "caution": "The crystal's structure or ground state is in some doubt; see the notes after the results.", "structure": {"cell": {"a": 5.252, "b": 7.695, "c": 6.306}, "sites": [["Co", "4a", 0, 0, 0], ["P", "4c", 0, 0.3499, 0.25], ["O", "8f", 0, 0.2383, 0.0495], ["O", "8g", 0.2427, 0.4643, 0.25]], "relaxed_in": "r²SCAN+U (U = 2.3 eV on Co)", "starting_structure": "a calculated one from the Open Quantum Materials Database"}, "values": {"filled_shells": {"Co 3d": {"electrons_per_atom": 6.8, "centre_eV": -4.78, "lower_mark_eV": -7.3, "upper_mark_eV": -1.5}, "P 3p": {"electrons_per_atom": 1.0, "centre_eV": -5.34, "lower_mark_eV": -7.2, "upper_mark_eV": -2.6}, "O 2p": {"electrons_per_atom": 5.0, "centre_eV": -3.16, "lower_mark_eV": -7.0, "upper_mark_eV": -0.7}}, "shares_within_0.3_eV_of_the_valence_band_top_percent": {"O 2p": 89, "Co 3d": 9, "P 3p": 1, "the rest": 2}, "shares_within_0.3_eV_of_the_conduction_band_bottom_percent": {"Co 3d": 77, "O 2p": 21, "P 3p": 1, "the rest": 1}, "shares_of_the_highest_filled_state_percent": {"O 2p": 93, "Co 3d": 6, "the rest": 1}, "shares_of_the_lowest_empty_state_percent": {"Co 3d": 82, "O 2p": 16, "P 3p": 2, "the rest": 1}}, "ground_state": {"method": "r²SCAN+U", "program": "our DFT code", "energy_above_hull_meV_per_atom": 15, "magnetic_order": "antiferromagnetic", "kind_of_order_is_decided_in_this_method": false}, "notes_on_the_results": {"notes": ["The remaining notes are on the crystal's structure and ground state.", "The electrons with a U may settle in several states, and this is the lowest that a search found in this cell."]}, "run_times": {"this_property": ["Our DFT code, r²SCAN+U single point with density of states (24 atoms, 80 k-points, 792-point k-mesh for the density of states, spin-polarised): 40 s on 16 vCPUs (AMD EPYC)."]}}